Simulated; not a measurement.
{"formula": "RbGdZnS3", "space_group": "Cmcm", "property": "refractive index and optical absorption", "method": {"name": "r²SCAN+rVV10 by independent particles, moved to HSE06's gap, without excitons, local fields, phonons or spin–orbit coupling", "program": "dft", "known_error": "We have no test on magnets, and in our tests on 54 other crystals with direct gaps over 1.2 eV, it missed the refractive index measured below the gap by 3% on average."}, "notes": ["In a magnet one shift for all transitions is crude, and those within an ion's own shell, which colour many such crystals, are missing. r²SCAN+rVV10 misplaces the f levels of Gd, so the transitions from or to them are unreliable.", "The onsets share the error of HSE06's gap. In our tests on 150 semiconductors to which it gave 1 to 4 eV, HSE06 missed the measured gap by 0.3 eV on average, and was up to about 1 eV too narrow in ionic ones.", "The remaining notes are on the crystal's structure and ground state.", "The gap in r²SCAN+rVV10 is typically 20 to 30% too narrow, by our tests.", "r²SCAN+rVV10 can choose the wrong magnetic order, or give one to a crystal that really has none."], "values": {"refractive_index_at_long_wavelengths": 2.18, "electronic_permittivity": 4.75, "refractive_index_at_589_nm": 2.27, "refractive_index_at_589_nm_by_polarisation": {"along a": 2.31, "along b": 2.18, "along c": 2.32}, "birefringence_at_long_wavelengths": 0.111, "birefringence_at_589_nm": 0.133, "abbe_number": 17, "onset_of_direct_absorption_at_1_per_μm_eV": 3.76, "onset_above_band_gap_eV": 0.15, "onset_of_direct_absorption_at_10_per_μm_eV": 4.02, "direct_absorption_at_589_nm_per_μm": 0, "efficiency_of_an_ideal_solar_cell_0.5_μm_thick_by_direct_absorption_percent": 0.4}, "structure": {"cell": {"a": 4.007, "b": 14.465, "c": 10.604}, "sites": [["Rb", "4c", 0, 0.2593, 0.25], ["Gd", "4a", 0, 0, 0], ["Zn", "4c", 0, 0.5402, 0.25], ["S", "4c", 0, 0.9439, 0.25], ["S", "8f", 0, 0.3774, 0.5647]], "relaxed_in": "r²SCAN+rVV10", "starting_structure": "a calculated one from the Alexandria database"}, "ground_state": {"method": "r²SCAN+rVV10", "program": "dft", "energy_above_hull_meV_per_atom": 10, "magnetic_order": "antiferromagnetic"}, "notes_on_the_results": {"notes": ["Every transition is moved up by 0.61 eV, which makes the least direct gap 3.72 eV, as in HSE06. The band gap in HSE06 is 3.61 eV, and without phonons nothing is absorbed between the two.", "The transition across r²SCAN+rVV10's least direct gap is weak: its Kane energy 2|p|²/m is 0.05 eV, as a mean over polarisations (0.14 along a, 0.00 along b and 0.00 along c). The first transition at that point whose mean Kane energy is 1 eV or more lies 0.15 eV higher.", "Some polarisation reaches 1 per μm at 3.73 eV, and at 3.87 eV all of them do, a spread of 0.15 eV. By axis, it is first reached at 3.73 eV along a, 3.87 eV along b and 3.84 eV along c.", "Up to 11 eV, the mean ε₂, smoothed by 0.1 eV, has peaks of 6.1 at 5.2 eV, 6.6 at 5.9 eV and 6.7 at 7.4 eV."]}, "run_times": {"this_property": ["HSE06 single point with band energies (24 atoms, 8 k-points, bands at 6 k-points, spin-polarised): 87 s on 16 vCPUs (Intel Xeon).", "r²SCAN+rVV10 single point with independent-particle optics (24 atoms, 72 k-points, 273 bands, k·p interpolation between the k-points, spin-polarised): 4.2 min on 16 vCPUs (Intel Xeon).", "r²SCAN+rVV10 single point with independent-particle optics (24 atoms, 72 k-points, 1 k-point for the optics, 97 empty bands, spin-polarised): 1.7 min on 16 vCPUs (Intel Xeon).", "Together these used 2.0 vCPU-hours."]}}